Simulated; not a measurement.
{"formula": "Sr3Ga2", "space_group": "P4/mbm", "property": "relaxed structure and formation energy", "method": {"name": "r²SCAN", "program": "dft", "known_error": "On alloys and other crystals with few anions or none in our tests, it missed measured formation enthalpies by 0.05 eV per atom and volumes by 1.5% on average. Its competing phases and elements may have used any of our builds. Put on one zero, their energies agreed within 0.13 meV per atom in nine of ten, but about one magnetic run in fifty ended in another state."}, "notes": ["A learned potential took the relaxation's first steps, and DFT finished it. No distortion of lower symmetry was looked for, except any that an order of spins or orbitals brings, so the crystal may be unstable against one.", "The hull is built from a list of measured and predicted phases of these elements, in the same method. Most of those were relaxed by a learned potential and then loosely by DFT, which in a few left the potential's cell as it was.", "The states at the Fermi level are averaged over about 0.1 eV.", "A label such as Sr1 counts that element's sites, in the structure's order.", "The formation energy is relative to fcc Sr (ferromagnetic in r²SCAN, unlike the real metal; the moments lower that metal by about 8 meV per Sr atom) and α-Ga."], "caution": "Some of these results are doubtful; see the notes after them.", "structure": {"cell": {"a": 8.369, "c": 4.944}, "sites": [["Sr", "2a", 0, 0, 0], ["Sr", "4h", 0.171, 0.671, 0.5], ["Ga", "4g", 0.3952, 0.8952, 0]], "relaxed_in": "r²SCAN", "before_relaxation": {"source": "a calculated one from the Alexandria database", "space_group": "P4/mbm", "cell": {"a": 8.42, "c": 4.926}, "sites": [["Sr", "2a", 0, 0, 0], ["Sr", "4h", 0.1714, 0.6714, 0.5], ["Ga", "4g", 0.3922, 0.8922, 0]]}}, "values": {"formation_energy_eV_per_atom": -0.356, "energy_above_hull_meV_per_atom": 57, "cohesive_energy_eV_per_atom": 2.57, "band_gap_eV": 0.0, "states_at_fermi_level_per_eV_per_atom": 0.78, "unenhanced_sommerfeld_coefficient_mJ_per_K2_per_mol_of_atoms": 1.84, "density_g_per_cm3": 3.86, "volume_Å3_per_atom": 34.63, "magnetic_order": "ferromagnetic", "kind_of_order_is_decided_in_this_method": false, "net_moment_μB_per_formula_unit": 0.4, "dimensions_of_bonding": 3, "is_polar": false, "nearest_neighbours_Å": {"Ga–Ga": 2.48, "Sr–Ga": 3.42}, "neighbours": {"Sr1": "4 Ga at 3.42 Å and 8 Sr at 3.97 Å [cuboctahedron]", "Sr2": "6 Ga (4 at 3.43 and 2 at 3.63 Å) and 5 Sr (4 at 3.97 and 1 at 4.05 Å)", "Ga": "1 Ga at 2.48 Å and 8 Sr (2 at 3.42, 4 at 3.43 and 2 at 3.63 Å)"}, "lowest_mixture_of_other_formulas": [{"formula": "Sr8Ga7", "space_group": "P2_13", "share_of_atoms": 0.857, "formation_energy_eV_per_atom": -0.481, "structure_is_from": "the Materials Project"}, {"formula": "Sr", "share_of_atoms": 0.143}], "energy_above_that_mixture_meV_per_atom": 57}, "notes_on_the_results": {"notes": ["Another structure of this formula, one built by analogy with a form of Eu₃Ga₂, in space group C2/c, lies 30 meV per atom below the crystal. That structure has a formation energy of −0.386 eV per atom and 32.6 Å³ per atom, and is listed with 10 atoms in its primitive cell. On its own mesh of k-points, that structure's gap is zero in r²SCAN.", "The magnetic order is undecided, since no order with opposed spins was tried. DFT often gives a metal weak moments that the real one lacks, so this one's may not be real."]}, "run_times": {"relaxation_and_ground_state": ["The learned potential PET-MAD, first guess at the structure, which DFT may not use (10 atoms): 10 s on 4 vCPUs (AMD EPYC).", "r²SCAN single point, 5 runs (10 atoms): from 9 s (90 k-points, light settings) to 36 s (90 k-points, spin-polarised, light settings) on 4 vCPUs (Intel Xeon), summing to 2.0 min.", "r²SCAN single point, 2 runs (10 atoms, 250 k-points, spin-polarised): 17 to 23 s each on 16 vCPUs (Intel Xeon).", "r²SCAN relaxation, 2 runs (10 atoms, 128 k-points, spin-polarised, 4 steps): 19 to 20 s each on 16 vCPUs (Intel Xeon).", "r²SCAN single point with band energies, 2 runs (10 atoms, 250 k-points, bands at 88 k-points, spin-polarised): 39 to 46 s each on 16 vCPUs (Intel Xeon).", "Together these used 52 vCPU-minutes."]}}